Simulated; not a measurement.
{"formula": "GeO2", "space_group": "C2", "property": "piezoelectric response", "method": {"name": "r²SCAN, from the Berry phases and stresses of strained cells, the Born charges and the vibrations at Γ, at 0 K", "program": "dft", "known_error": "In our tests of r²SCAN on three crystals like wurtzite, d₃₃ was 2 to 20% from the measured one, and a soft crystal's coefficients, or those whose electrons' and atoms' parts largely cancel, can be much further off."}, "notes": ["The coefficients are the independent ones of one domain, in Voigt's notation, with x along a and y in the plane of a and b. e is for a held strain, and d for a free crystal. Both change sign in the inverted crystal.", "The remaining notes are on the crystal's structure and ground state.", "The gap in r²SCAN is typically 20 to 30% too narrow, by our tests."], "values": {"largest_longitudinal_e_C_per_m2": 0.15, "largest_longitudinal_d_pC_per_N": 3.4, "largest_shear_d_pC_per_N": 11.6, "size_of_hydrostatic_d_pC_per_N": 0.3, "largest_longitudinal_g_mV_m_per_N": 75.0, "largest_thickness_coupling_k2_percent": 0.9, "largest_shear_thickness_coupling_k2_percent": 4.0, "largest_clamped_film_e31f_C_per_m2": 0.26, "largest_harvesting_figure_GPa": 1.4, "e_C_per_m2": {"e14": -0.16, "e16": -0.07, "e21": 0.06, "e22": -0.15, "e23": 0.07, "e25": 0.04, "e34": 0.16, "e36": 0.07}, "d_pC_per_N": {"d14": -8.7, "d16": -1.8, "d21": 1.6, "d22": -2.9, "d23": 1.0, "d25": 1.0, "d34": 8.4, "d36": 2.5}, "elastic_constants_GPa": {"C11": 50.3, "C12": 14.1, "C13": 16.9, "C22": 58.0, "C23": 9.2, "C33": 74.1, "C44": 17.2, "C55": 20.2, "C66": 12.3, "C15": -0.1, "C25": -9.1, "C35": -3.4, "C46": 5.1}}, "structure": {"cell": {"a": 5.175, "b": 8.785, "c": 8.563, "beta": 93.3}, "sites": [["Ge", "4c", 0.042, 0, 0.1875], ["Ge", "4c", 0.0474, 0.6654, 0.3148], ["O", "2a", 0, 0.0759, 0], ["O", "2b", 0, 0.7378, 0.5], ["O", "4c", 0.0485, 0.809, 0.8172], ["O", "4c", 0.1283, 0.1138, 0.6871], ["O", "4c", 0.1356, 0.505, 0.7393]], "relaxed_in": "r²SCAN", "starting_structure": "a calculated one from the Alexandria database"}, "ground_state": {"method": "r²SCAN", "program": "dft", "energy_above_hull_meV_per_atom": 82, "magnetic_order": "none"}, "notes_on_the_results": {"notes": ["The longitudinal e is largest in size along b, at −0.15 C/m². Of that, +0.14 comes from the electrons with the atoms held, and −0.29 from the atoms' shifts, to which the vibration at 841 cm⁻¹ (90% O and 10% Ge, by kinetic energy) gives −0.26.", "A plate's most nearly longitudinal thickness vibration has a coupling k² of up to 0.9%, with the plate's normal along b. Along it, the static permittivity with the cell held is 4.6, and the stiffness against stretching is 58 GPa. A shear thickness vibration's k² is up to 4.0%, with the normal along (x, y, z) = (−0.29, 0.00, 0.96). Its motion is along (x, y, z) = (0.00, 1.00, 0.00), with an e of 0.16 C/m² in size and a stiffness at zero field of 14.0 GPa. The static permittivity along that normal is 5.2.", "In a film that its substrate holds in the plane, the transverse coefficient e₃₁,f, which is the charge on its faces for a stretch in the plane, is up to 0.26 C/m² in size, with the film's normal along (x, y, z) = (−0.71, 0.31, 0.63). With that normal, e₃₁,f is −0.26 C/m² for a stretch along (x, y, z) = (−0.20, 0.77, −0.60), against +0.17 for one across that. Of the −0.26, +0.30 comes from the electrons with the atoms held, and −0.56 from the atoms' shifts, to which the vibration at 837 cm⁻¹ (90% O and 10% Ge, by kinetic energy) gives −0.33. The harvesting figure e₃₁,f²/ε is up to 1.4 GPa, with the normal along (x, y, z) = (−0.70, 0.32, 0.63), where the film's relative permittivity is 5.4.", "In size, the largest longitudinal d is 3.4 pC/N, along (x, y, z) = (−0.21, 0.51, 0.83). The largest voltage coefficient g of a plate with electrodes on its faces, which is d over the free crystal's permittivity, both along its normal, is 75.0 mV m/N, along (x, y, z) = (−0.15, 0.52, 0.84). The largest shear coefficient of any cut is 11.6 pC/N in size, with the field along (x, y, z) = (−0.87, 0.00, 0.49), and the shear in the plane normal to the field. The hydrostatic coefficient, which is the polarisation that an equal pressure on all sides gives, is 0.3 pC/N in size. For a field along the polar axis, in whichever sense gives the larger result, the least of the three principal strain coefficients is −1.9 pC/N.", "The remaining notes are on the crystal's structure and ground state.", "The crystal lies 82 meV per atom above another structure of this formula, one from the Materials Project in space group P4_2/mnm."]}, "run_times": {"this_property": ["r²SCAN DFPT Γ-point phonons, permittivity and Born charges with their ground state (12 atoms, 48 k-points, further k-points of its own for the field's response): 22 s on 16 vCPUs (AMD EPYC).", "r²SCAN single point with Berry-phase polarisation, 9 runs (12 atoms, 75 k-points): 9 to 58 s each on 4 vCPUs, summing to 3.5 min.", "Together these used 20 vCPU-minutes."]}}